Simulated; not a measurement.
{"formula": "TiPd", "space_group": "Pmma", "property": "relaxed structure and ground state", "method": {"name": "OFR2", "program": "VASP 6.6.1", "in_general": "The crystal is relaxed with density functional theory in VASP, a plane-wave PAW code, using OFR2, a meta-GGA functional that takes the density's Laplacian in place of the orbitals' kinetic energy, with spin. DFT starts from a learned potential's guess (PET-MAD or PET-OMat) where that lies near the starting structure, and from the starting structure too where the guess goes far. A few collinear magnetic orders are tried wherever a moment survives, and the relaxation keeps the starting symmetry unless such an order lowers it. All this is at 0 K, for perfectly ordered crystals, without zero-point energy, spin–orbit coupling, a Hubbard U or long-range dispersion forces. VASP gives the energies, forces and stresses, and our own optimiser moves the atoms and the cell, with the stress corrected for the finite cutoff. In our tests 14 of 17 magnets with up to four atoms gave a result, for 4 to 38 core-hours each, and most larger ones hadn't after three hours on 16 CPUs. Its stress missed its energy's slope by enough to move the volumes of elemental H, Mn and Fe by 4 to 5%, and its forces on Zr were noisy by up to 0.08 eV/Å. Two elements that it doesn't take here converged in it to energies that seem too low by over 0.1 eV per atom, and a compound could do the same.", "caveats": ["In our tests this functional took one or more elements, which it isn't run on, to energies that seem too low by over 0.1 eV per atom. A compound could do the same."]}, "values": {"volume_Å3_per_atom": 15.19, "density_g_per_cm3": 8.43, "formation_energy_eV_per_atom": -0.553, "band_gap_eV": 0.0, "magnetic_order": "none"}, "structure": {"cell": {"a": 4.547, "b": 2.761, "c": 4.841}, "sites": [["Ti", "2e", 0.25, 0, 0.203], ["Pd", "2f", 0.25, 0.5, 0.6875]], "relaxed_in": "OFR2", "starting_structure": "a calculated one from the Materials Project", "before_relaxation": {"space_group": "Pmma", "cell": {"a": 4.57, "b": 2.775, "c": 4.876}, "sites": [["Ti", "2e", 0.25, 0, 0.2025], ["Pd", "2f", 0.25, 0.5, 0.6866]]}}, "notes_on_the_results": {"notes": ["Relaxed TiPd: space group Pmma, 4 atoms in the primitive cell, 15.19 Å³ per atom, 8.43 g/cm³", "Neighbours: Ti has 8 Pd (4 at 2.71, 2 at 2.72 and 2 at 2.85 Å) and 4 Ti (2 at 2.76 and 2 at 3.01 Å) [anticuboctahedron]. Pd has 8 Ti (4 at 2.71, 2 at 2.72 and 2 at 2.85 Å) and 4 Pd (2 at 2.76 and 2 at 2.91 Å) [anticuboctahedron].", "Formation energy: −0.553 eV per atom, from hcp Ti (space group P6_3/mmc) and fcc Pd (space group Fm-3m, ferromagnetic in OFR2, unlike the real metal).", "Magnetism: no moments. No lower state came from starting with parallel or opposed spins. The first, coarse run had moments, which died in the relaxation.", "Band gap (OFR2): none, so it is a metal. The density of states at the Fermi level, averaged over about 0.1 eV, is 1.07 per eV per atom."]}, "run_times": {"this_calculation": ["VASP, OFR2 single point, 9 runs (light settings): from 92 s (4 atoms, 400 k-points) to 10 min (8 atoms, 192 k-points, spin-polarised) on 4 vCPUs (AMD EPYC), summing to 34 min.", "The learned potential PET-OMat, finite-difference Hessian to precondition DFT's relaxation, 3 runs (4 atoms): 8 to 9 s each on 4 vCPUs (Intel Xeon), summing to 26 s.", "VASP, OFR2 relaxation, 3 runs (4 atoms, 4 steps): from 6.3 min (1,792 k-points) to 18 min (320 k-points, spin-polarised) on 16 vCPUs (AMD EPYC), summing to 39 min.", "VASP, OFR2 single point with band energies (4 atoms, 672 k-points, bands at 320 k-points): 2.2 min on 16 vCPUs (AMD EPYC).", "Together these used 13 vCPU-hours."]}}